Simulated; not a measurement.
{"formula": "Ca3SiO", "space_group": "Pnma", "property": "spin–orbit splittings at the band edges", "method": {"name": "r²SCAN with spin–orbit coupling", "program": "dft", "known_error": "In our tests on 11 semiconductors with no atom heavier than tellurium, r²SCAN's split-off energies were typically 5% under the measured ones (in Carrier and Wei, arXiv:cond-mat/0403409), while its gaps are usually too narrow, and its spin splittings have had only one test against measurement (Sakano et al., arXiv:1205.3005)."}, "notes": ["The bands, and so the gap, were made self-consistent with spin–orbit coupling, with no atom moved.", "The crystal has an inversion, which with time reversal keeps every level twofold, so no band's spins are split."], "caution": "The crystal's structure or ground state is in some doubt; see the notes after the results.", "values": {"r²SCAN_gap_without_the_coupling_eV": 0.33, "r²SCAN_gap_with_the_coupling_eV": 0.32, "valence_top_at": "Γ", "conduction_bottom_at": "Γ", "valence_spin_splitting_meV": 0, "valence_spin_splitting_coefficient_α_eV_Å": 0, "conduction_spin_splitting_meV": 0, "conduction_spin_splitting_coefficient_α_eV_Å": 0}, "measured": ["Measured: band gap 0.87 eV (powder, diffuse reflectance)."], "structure": {"cell": {"a": 6.638, "b": 9.397, "c": 6.656}, "sites": [["Ca", "4c", -0.0017, 0.25, 0.0343], ["Ca", "8d", 0.2362, 0.5176, 0.2638], ["Si", "4c", 0.0056, 0.25, 0.5007], ["O", "4a", 0, 0, 0]], "relaxed_in": "r²SCAN", "starting_structure": "a measured one from the Crystallography Open Database"}, "ground_state": {"method": "r²SCAN", "program": "dft", "energy_above_hull_meV_per_atom": 0, "magnetic_order": "none"}, "notes_on_the_results": {"notes": ["Without the coupling, the valence edge at Γ has three levels within 25 meV. With it, the second pair of levels there lies 12 meV lower than the first, and the third 41 meV lower. The closest fit to one threefold level has a split-off energy of 28 meV. That doesn't count as a value, since unrelated levels can fit so small an energy by chance.", "Without the coupling, the conduction edge isn't a threefold level that lies clear of the other bands, so it gets no split-off energy.", "The remaining notes are on the crystal's structure and ground state.", "In r²SCAN, a gap as narrow as this crystal's is often half the real one, or less."]}, "run_times": {"this_property": ["r²SCAN+SOC single point with band energies (20 atoms, 36 k-points, with a search for the band edges): 3.3 min on 16 vCPUs (AMD EPYC)."]}}